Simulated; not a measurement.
{"material": "Pd(111) on Sr-ended SrSnO₃(010) (orthorhombic perovskite structure)", "family": "metal films on oxides and halides", "design": {"metal": "Pd(111)", "substrate": "SrSnO3(010):Sr"}, "interface": "Pd(111) on Sr-ended SrSnO₃(010) (orthorhombic perovskite structure)", "metal_structure": "fcc", "model": "A clean film on a clean face, at 0 K. It is strained to a common cell with at least six of its atoms to a layer, and never to a smaller one or a multiple of that, even where the two lattices match, so it usually meets the face at many different sites. The work of adhesion is the work to part them, or twice the metal's surface energy if that is less. The contact angle follows from it by the Young–Dupré equation.", "method": "r²SCAN+rVV10 with PAW at 450 eV, in the DFT code. The learned potential PET-MAD searched for the face's reconstruction and the film's placing, and DFT relaxed the lowest that it found, with the ceramic's lower half held and the film's outer layers rigid. There is no dipole correction. Each material's crystal and surface energy, and an insulator's band edges, were calculated once beforehand, and aren't among this design's timed runs.", "check_against_measurements": {"summary": "The work of adhesion was compared with published wetting, mostly read at second hand (Harding 1970, Ogino 1973, Li 1992, Gladkikh 2015, and others). Nearly all is of liquid drops, whose works were divided by 0.78, the median ratio of the liquids' measured tensions to the calculated surface energies. On 46 pairs, changes were 0.73 J/m² off, against 0.84 for predicting none, but changes of substrate alone were no better than predicting none, and Fe, Co and Ni on silica came out about 1 J/m² too low. So the least change is supported only for a change of metal. A single contact angle, fitted to all pairs, does better, at 0.60. Pairs that reacted in the laboratory were left out, though some are allowed here, such as Ti on MgO. The angle was not scored, and the height and the barrier are unchecked. Three pairs that were found later, on Y₂O₃ and BaTiO₃, were missed by 0.4 to 0.6 J/m², and leave those figures nearly as they are. Only 16 of the listed crystals were compared, so the rest are unchecked, as are films of Sb, Bi and compounds.", "properties": {"work of adhesion": {"bar": "missed, with an error in a change of 0.73 J/m² where at most 0.45 was allowed, and 73% of signs right where 80% were needed", "least_change_taken_as_resolved": "0.8 J/m²"}}, "failed": {"a work of adhesion's change between two substrates": "an error in a change of 0.68 J/m², against a bar of 0.45 and 0.60 for predicting no change"}}, "warnings": ["This face's ending names its highest atoms, or an ionic crystal's highest cation, which needn't make up its whole outer plane."], "work_of_adhesion_J_per_m2": 1.07, "work_to_part_J_per_m2": 1.07, "work_to_part_before_sides_relax_J_per_m2": 1.25, "work_to_part_by_PET_MAD_J_per_m2": 0.67, "given_back_as_sides_relax_J_per_m2": {"film": 0.14, "ceramic": 0.04}, "contact_angle_degrees": 116, "metal_surface_energy_J_per_m2": 1.89, "ceramic_surface_energy_mean_of_both_faces_J_per_m2": 1.5, "first_layer_above_highest_ceramic_atom_angstrom": 2.38, "first_layer_to_nearest_ceramic_atom": {"Pd–Sr": {"least_angstrom": 2.84, "mean_angstrom": 3.11, "film_atoms": 15, "film_atoms_near_the_least": 11, "near_means_within_angstrom": 0.35}, "Pd–O": {"least_angstrom": 2.24, "mean_angstrom": 2.95, "film_atoms": 15, "film_atoms_near_the_least": 6, "near_means_within_angstrom": 0.35}, "Pd–Sn": {"least_angstrom": 4.2, "mean_angstrom": 4.78, "film_atoms": 15, "film_atoms_near_the_least": 6, "near_means_within_angstrom": 0.35}}, "in_the_top_angstrom_of_a_cell_of_the_bare_face": "2 O and 2 Sr", "area_angstrom2": 97.8, "film_principal_strains": [0.0162, -0.0222], "angle_as_laid_between_film_shortest_in_plane_bond_and_face_shortest_repeat_degrees": 15.9, "k_mesh": [3, 2, 1], "electron_barrier_with_HSE06_edges_eV": 1.08, "ceramic_HSE06_gap_on_its_mesh_eV": 3.64, "barrier_range_over_the_middle_atoms_eV": 0.28, "barrier_definition": "The bulk's HSE06 conduction edge, lined up on the electrostatic potential at the slab's middle atoms, less the slab's r²SCAN+rVV10 Fermi level. The range is the span of those atoms' line-ups. That span is between single sites of a thin, relaxed slab, and isn't the mean's error. In 173 test designs the innermost atoms alone moved the mean by at most about 0.25 eV.", "bulk_HSE06_and_r2SCAN_edges_seconds_on_16_CPUs": 79, "crystals": ["SrSnO₃ is indexed in Pnma, with a = 5.713 Å, b = 8.066 Å, c = 5.703 Å, as DFT relaxed it. It started from the Crystallography Open Database's entry 9014162, which PET-MAD relaxed first."], "structure_relaxed_by_PET_MAD": {"cell_angstrom": [[5.703, 5.713, 0.0], [-11.406, 5.713, 0.0], [0.0, 0.0, 34.674]], "elements": ["Sr", "Sr", "Sr", "Sr", "Sr", "Sr", "O", "O", "O", "O", "O", "O", "O", "O", "O", "O", "O", "O", "Sn", "Sn", "Sn", "Sn", "Sn", "Sn", "O", "O", "O", "O", "O", "O", "Sr", "Sr", "Sr", "Sr", "Sr", "Sr", "O", "O", "O", "O", "O", "O", "O", "O", "O", "O", "O", "O", "Sn", "Sn", "Sn", "Sn", "Sn", "Sn", "O", "O", "O", "O", "O", "O", "Sr", "Sr", "Sr", "Sr", "Sr", "Sr", "O", "O", "O", "O", "O", "O", "O", "O", "O", "O", "O", "O", "Sn", "Sn", "Sn", "Sn", "Sn", "Sn", "O", "O", "O", "O", "O", "O", "Sr", "Sr", "Sr", "Sr", "Sr", "Sr", "O", "O", "O", "O", "O", "O", "O", "O", "O", "O", "O", "O", "Sn", "Sn", "Sn", "Sn", "Sn", "Sn", "O", "O", "O", "O", "O", "O", "Pd", "Pd", "Pd", "Pd", "Pd", "Pd", "Pd", "Pd", "Pd", "Pd", "Pd", "Pd", "Pd", "Pd", "Pd", "Pd", "Pd", "Pd", "Pd", "Pd", "Pd", "Pd", "Pd", "Pd", "Pd", "Pd", "Pd", "Pd", "Pd", "Pd", "Pd", "Pd", "Pd", "Pd", "Pd", "Pd", "Pd", "Pd", "Pd", "Pd", "Pd", "Pd", "Pd", "Pd", "Pd", "Pd", "Pd", "Pd", "Pd", "Pd", "Pd", "Pd", "Pd", "Pd", "Pd", "Pd", "Pd", "Pd", "Pd", "Pd"], "positions_angstrom": [[-2.87, 5.646, 19.673], [-8.427, 5.571, 19.709], [2.901, 5.588, 19.786], [0.041, 8.468, 19.668], [-5.764, 8.404, 19.756], [-0.168, 2.853, 19.728], [-2.702, 3.06, 19.925], [-2.464, 8.61, 19.93], [-8.321, 8.559, 19.997], [5.447, 5.897, 19.999], [-0.36, 5.752, 19.931], [-5.88, 5.655, 19.899], [1.614, 6.95, 18.138], [-4.117, 7.005, 18.06], [-9.768, 6.937, 18.059], [-4.475, 4.098, 17.923], [-4.448, 9.824, 18.189], [1.239, 4.116, 18.13], [-2.872, 2.864, 17.855], [-2.845, 8.583, 17.87], [-8.586, 8.566, 17.909], [-5.697, 5.712, 17.845], [-5.674, 11.436, 17.923], [-0.001, 5.723, 17.869], [-1.605, 4.464, 17.585], [-7.331, 4.489, 17.578], [4.099, 4.47, 17.775], [-1.238, 1.62, 17.688], [-1.236, 7.334, 17.576], [-6.949, 7.34, 17.697], [2.896, 5.835, 15.853], [-2.841, 5.878, 15.804], [-8.556, 5.867, 15.805], [-0.023, 3.007, 15.824], [-5.715, 3.017, 15.788], [-5.734, 8.693, 15.845], [-3.186, 2.713, 15.831], [-3.225, 8.527, 15.839], [2.529, 2.834, 15.864], [-5.374, 5.721, 15.821], [-11.097, 5.608, 15.874], [0.382, 5.636, 15.843], [-1.216, 1.62, 14.093], [-1.243, 7.323, 14.101], [-6.94, 7.344, 14.089], [-1.619, 4.47, 14.108], [-7.322, 4.478, 14.091], [4.072, 4.485, 14.091], [-5.712, 5.722, 13.798], [-0.008, -0.007, 13.814], [-0.002, 5.709, 13.81], [-2.842, 2.844, 13.805], [-2.852, 8.572, 13.806], [2.855, 2.862, 13.809], [-4.474, 4.088, 13.571], [-4.479, 9.804, 13.545], [1.22, 4.077, 13.546], [1.618, 6.944, 13.528], [-4.08, 6.949, 13.532], [-9.775, 6.934, 13.585], [-2.883, 5.56, 11.784], [-8.586, 5.56, 11.784], [2.82, 5.56, 11.784], [0.031, 8.416, 11.784], [-5.672, 8.416, 11.784], [0.031, 2.703, 11.784], [-2.467, 2.931, 11.784], [-2.467, 8.644, 11.784], [-8.171, 8.644, 11.784], [5.319, 5.788, 11.784], [-0.384, 5.788, 11.784], [-6.088, 5.788, 11.784], [1.616, 6.95, 10.038], [-4.088, 6.95, 10.038], [-9.791, 6.95, 10.038], [-4.469, 4.093, 10.038], [-4.469, 9.806, 10.038], [1.234, 4.093, 10.038], [-2.848, 2.852, 9.778], [-2.848, 8.566, 9.778], [-8.551, 8.566, 9.778], [-5.708, 5.71, 9.778], [5.698, 5.71, 9.778], [-0.005, 5.71, 9.778], [-1.613, 4.468, 9.465], [-7.317, 4.468, 9.465], [4.09, 4.468, 9.465], [-1.24, 1.611, 9.466], [-1.24, 7.324, 9.466], [-6.943, 7.324, 9.466], [2.893, 5.846, 7.699], [-2.81, 5.846, 7.699], [-8.513, 5.846, 7.699], [-0.042, 2.99, 7.7], [-5.745, 2.99, 7.7], [-5.745, 8.704, 7.7], [-3.213, 2.801, 7.757], [-3.213, 8.514, 7.757], [2.49, 2.801, 7.757], [-5.343, 5.659, 7.757], [-11.046, 5.659, 7.757], [0.36, 5.659, 7.757], [-1.3, 1.556, 5.961], [-1.3, 7.27, 5.961], [-7.003, 7.27, 5.961], [-1.552, 4.413, 5.962], [-7.255, 4.413, 5.962], [4.151, 4.413, 5.962], [-5.652, 5.733, 5.772], [-11.356, 5.733, 5.772], [0.051, 5.733, 5.772], [-2.902, 2.876, 5.772], [-2.902, 8.59, 5.772], [2.801, 2.876, 5.772], [-4.503, 4.08, 5.502], [-4.503, 9.793, 5.502], [1.2, 4.08, 5.502], [1.652, 6.936, 5.5], [-4.052, 6.936, 5.5], [-9.755, 6.936, 5.5], [-9.795, 10.704, 22.504], [-7.884, 12.628, 22.518], [-10.544, 13.378, 22.46], [-13.337, 14.189, 22.108], [-15.9, 14.943, 22.48], [-7.131, 9.966, 22.519], [-6.002, 14.552, 22.572], [-8.64, 15.216, 22.162], [-11.352, 16.13, 22.197], [-14.043, 16.868, 22.573], [-5.297, 11.857, 22.016], [-12.372, 11.48, 22.122], [-15.152, 12.265, 22.466], [-12.101, 18.714, 22.522], [-3.297, 13.833, 22.002], [-8.701, 9.58, 24.687], [-6.764, 11.522, 24.692], [-9.457, 12.28, 24.731], [-12.151, 13.038, 24.578], [-14.748, 13.788, 24.68], [-17.418, 14.539, 24.734], [-4.816, 13.348, 24.547], [-7.557, 14.185, 24.725], [-10.207, 14.973, 24.588], [-12.84, 15.662, 24.621], [-15.556, 16.46, 24.708], [-11.357, 10.389, 24.719], [-8.259, 16.799, 24.549], [-10.954, 17.575, 24.704], [-13.633, 18.377, 24.719], [-7.571, 8.484, 26.927], [-5.67, 10.388, 26.927], [-8.331, 11.15, 26.927], [-10.993, 11.912, 26.927], [-13.654, 12.673, 26.927], [-16.316, 13.435, 26.927], [-3.769, 12.292, 26.927], [-6.43, 13.054, 26.927], [-9.092, 13.816, 26.927], [-11.753, 14.578, 26.927], [-14.415, 15.34, 26.927], [-4.529, 14.959, 26.927], [-7.191, 15.72, 26.927], [-9.852, 16.482, 26.927], [-12.514, 17.244, 26.927], [-9.852, 10.769, 29.174], [-7.951, 12.673, 29.174], [-10.613, 13.435, 29.174], [-13.274, 14.197, 29.174], [-15.936, 14.959, 29.174], [-7.191, 10.007, 29.174], [-6.05, 14.578, 29.174], [-8.712, 15.34, 29.174], [-11.373, 16.101, 29.174], [-14.035, 16.863, 29.174], [-5.29, 11.912, 29.174], [-12.514, 11.531, 29.174], [-15.175, 12.292, 29.174], [-12.134, 18.767, 29.174], [-3.389, 13.816, 29.174]]}, "structure_relaxed_by_DFT": {"cell_angstrom": [[5.703, 5.713, 0.0], [-11.406, 5.713, 0.0], [0.0, 0.0, 34.674]], "elements": ["Sr", "Sr", "Sr", "Sr", "Sr", "Sr", "O", "O", "O", "O", "O", "O", "O", "O", "O", "O", "O", "O", "Sn", "Sn", "Sn", "Sn", "Sn", "Sn", "O", "O", "O", "O", "O", "O", "Sr", "Sr", "Sr", "Sr", "Sr", "Sr", "O", "O", "O", "O", "O", "O", "O", "O", "O", "O", "O", "O", "Sn", "Sn", "Sn", "Sn", "Sn", "Sn", "O", "O", "O", "O", "O", "O", "Sr", "Sr", "Sr", "Sr", "Sr", "Sr", "O", "O", "O", "O", "O", "O", "O", "O", "O", "O", "O", "O", "Sn", "Sn", "Sn", "Sn", "Sn", "Sn", "O", "O", "O", "O", "O", "O", "Sr", "Sr", "Sr", "Sr", "Sr", "Sr", "O", "O", "O", "O", "O", "O", "O", "O", "O", "O", "O", "O", "Sn", "Sn", "Sn", "Sn", "Sn", "Sn", "O", "O", "O", "O", "O", "O", "Pd", "Pd", "Pd", "Pd", "Pd", "Pd", "Pd", "Pd", "Pd", "Pd", "Pd", "Pd", "Pd", "Pd", "Pd", "Pd", "Pd", "Pd", "Pd", "Pd", "Pd", "Pd", "Pd", "Pd", "Pd", "Pd", "Pd", "Pd", "Pd", "Pd", "Pd", "Pd", "Pd", "Pd", "Pd", "Pd", "Pd", "Pd", "Pd", "Pd", "Pd", "Pd", "Pd", "Pd", "Pd", "Pd", "Pd", "Pd", "Pd", "Pd", "Pd", "Pd", "Pd", "Pd", "Pd", "Pd", "Pd", "Pd", "Pd", "Pd"], "positions_angstrom": [[-2.846, 5.616, 19.671], [-8.453, 5.547, 19.699], [2.897, 5.57, 19.75], [0.027, 8.415, 19.673], [-5.746, 8.392, 19.74], [-0.129, 2.796, 19.709], [-2.639, 3.018, 19.875], [-2.466, 8.609, 19.875], [-8.298, 8.568, 19.955], [5.433, 5.87, 19.952], [-0.356, 5.77, 19.875], [-5.926, 5.672, 19.879], [1.629, 6.928, 18.092], [-4.1, 6.969, 18.047], [-9.761, 6.919, 18.046], [-4.486, 4.075, 17.95], [-4.464, 9.8, 18.138], [1.234, 4.089, 18.094], [-2.863, 2.854, 17.842], [-2.839, 8.568, 17.857], [-8.573, 8.554, 17.896], [-5.697, 5.698, 17.838], [-5.68, 11.424, 17.903], [-0.001, 5.709, 17.85], [-1.608, 4.46, 17.536], [-7.333, 4.484, 17.54], [4.093, 4.467, 17.706], [-1.228, 1.613, 17.623], [-1.229, 7.325, 17.526], [-6.94, 7.331, 17.648], [2.895, 5.836, 15.841], [-2.836, 5.87, 15.795], [-8.551, 5.862, 15.8], [-0.015, 2.999, 15.813], [-5.717, 3.014, 15.784], [-5.731, 8.698, 15.835], [-3.2, 2.729, 15.815], [-3.228, 8.516, 15.823], [2.526, 2.816, 15.846], [-5.36, 5.694, 15.81], [-11.082, 5.612, 15.851], [0.389, 5.625, 15.822], [-1.221, 1.617, 14.079], [-1.242, 7.322, 14.085], [-6.938, 7.34, 14.076], [-1.615, 4.468, 14.087], [-7.32, 4.475, 14.076], [4.079, 4.479, 14.079], [-5.709, 5.719, 13.796], [-0.006, -0.007, 13.81], [0.001, 5.709, 13.806], [-2.844, 2.846, 13.802], [-2.851, 8.571, 13.804], [2.856, 2.86, 13.808], [-4.466, 4.095, 13.544], [-4.47, 9.81, 13.527], [1.231, 4.084, 13.527], [1.613, 6.951, 13.514], [-4.086, 6.954, 13.517], [-9.783, 6.943, 13.562], [-2.883, 5.56, 11.784], [-8.586, 5.56, 11.784], [2.82, 5.56, 11.784], [0.031, 8.416, 11.784], [-5.672, 8.416, 11.784], [0.031, 2.703, 11.784], [-2.467, 2.931, 11.784], [-2.467, 8.644, 11.784], [-8.171, 8.644, 11.784], [5.319, 5.788, 11.784], [-0.384, 5.788, 11.784], [-6.088, 5.788, 11.784], [1.616, 6.95, 10.038], [-4.088, 6.95, 10.038], [-9.791, 6.95, 10.038], [-4.469, 4.093, 10.038], [-4.469, 9.806, 10.038], [1.234, 4.093, 10.038], [-2.848, 2.852, 9.778], [-2.848, 8.566, 9.778], [-8.551, 8.566, 9.778], [-5.708, 5.71, 9.778], [5.698, 5.71, 9.778], [-0.005, 5.71, 9.778], [-1.613, 4.468, 9.465], [-7.317, 4.468, 9.465], [4.09, 4.468, 9.465], [-1.24, 1.611, 9.466], [-1.24, 7.324, 9.466], [-6.943, 7.324, 9.466], [2.893, 5.846, 7.699], [-2.81, 5.846, 7.699], [-8.513, 5.846, 7.699], [-0.042, 2.99, 7.7], [-5.745, 2.99, 7.7], [-5.745, 8.704, 7.7], [-3.213, 2.801, 7.757], [-3.213, 8.514, 7.757], [2.49, 2.801, 7.757], [-5.343, 5.659, 7.757], [-11.046, 5.659, 7.757], [0.36, 5.659, 7.757], [-1.3, 1.556, 5.961], [-1.3, 7.27, 5.961], [-7.003, 7.27, 5.961], [-1.552, 4.413, 5.962], [-7.255, 4.413, 5.962], [4.151, 4.413, 5.962], [-5.652, 5.733, 5.772], [-11.356, 5.733, 5.772], [0.051, 5.733, 5.772], [-2.902, 2.876, 5.772], [-2.902, 8.59, 5.772], [2.801, 2.876, 5.772], [-4.503, 4.08, 5.502], [-4.503, 9.793, 5.502], [1.2, 4.08, 5.502], [1.652, 6.936, 5.5], [-4.052, 6.936, 5.5], [-9.755, 6.936, 5.5], [-9.785, 10.708, 22.453], [-7.879, 12.624, 22.454], [-10.543, 13.383, 22.44], [-13.278, 14.168, 22.191], [-15.882, 14.918, 22.434], [-7.132, 9.957, 22.436], [-5.993, 14.546, 22.529], [-8.634, 15.228, 22.202], [-11.324, 16.112, 22.183], [-14.004, 16.834, 22.533], [-5.267, 11.843, 22.057], [-12.379, 11.471, 22.181], [-15.13, 12.256, 22.43], [-12.089, 18.705, 22.468], [-3.306, 13.796, 22.049], [-8.694, 9.583, 24.632], [-6.768, 11.516, 24.634], [-9.446, 12.276, 24.675], [-12.144, 13.041, 24.562], [-14.758, 13.795, 24.646], [-17.425, 14.548, 24.671], [-4.825, 13.358, 24.506], [-7.567, 14.19, 24.674], [-10.204, 14.972, 24.577], [-12.837, 15.665, 24.596], [-15.565, 16.47, 24.645], [-11.364, 10.401, 24.67], [-8.272, 16.811, 24.529], [-10.962, 17.585, 24.656], [-13.641, 18.39, 24.658], [-7.578, 8.491, 26.868], [-5.677, 10.395, 26.868], [-8.339, 11.157, 26.868], [-11.0, 11.919, 26.868], [-13.662, 12.681, 26.868], [-16.323, 13.442, 26.868], [-3.776, 12.3, 26.868], [-6.438, 13.062, 26.868], [-9.099, 13.823, 26.868], [-11.761, 14.585, 26.868], [-14.422, 15.347, 26.868], [-4.537, 14.966, 26.868], [-7.198, 15.728, 26.868], [-9.86, 16.489, 26.868], [-12.521, 17.251, 26.868], [-9.86, 10.776, 29.115], [-7.958, 12.681, 29.115], [-10.62, 13.442, 29.115], [-13.282, 14.204, 29.115], [-15.943, 14.966, 29.115], [-7.198, 10.014, 29.115], [-6.058, 14.585, 29.115], [-8.719, 15.347, 29.115], [-11.38, 16.108, 29.115], [-14.042, 16.87, 29.115], [-5.297, 11.919, 29.115], [-12.521, 11.538, 29.115], [-15.183, 12.3, 29.115], [-12.141, 18.775, 29.115], [-3.396, 13.823, 29.115]]}, "run_times": ["search of a film's placings with PET-MAD (180 atoms): 121 s on 16 vCPUs (AMD EPYC).", "r²SCAN+rVV10 relaxation of a slab, 5 runs (60 to 180 atoms): 33 to 1,123 s each on 16 vCPUs (AMD EPYC, Intel Xeon).", "r²SCAN+rVV10 levels of a slab (180 atoms): 252 s on 16 vCPUs (Intel Xeon)."]}